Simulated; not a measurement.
{"formula": "La3AgSiS7", "space_group": "P6_3", "property": "spontaneous polarisation and its reversal", "method": {"name": "r²SCAN, by the Berry phase along a path from a relaxed non-polar structure, at 0 K", "program": "The DFT code, with our own scripts for that structure, the path, the branch and the barrier", "known_error": "The error of these figures isn't known, since our tests against measurement counted no such run."}, "notes": ["Of four far references that were found, DFT was given only the two that a learned potential, PET-OMat, chose after relaxing each itself. No value here is the potential's.", "References were sought only in the crystal's primitive cell. An antipolar order that needs a larger cell wasn't tried, and could lie far lower, even below the crystal.", "The search can miss a real ferroelectric, as in our tests it did NaNO₂, which reverses by turning its groups.", "The remaining notes are on the crystal's structure and ground state.", "r²SCAN puts Cu's and Ag's filled d levels too high, so such a compound's gap is typically 0.6 to 1.1 eV too narrow, and can close."], "caution": "Some of these results are doubtful; see the notes after them.", "structure": {"cell": {"a": 10.497, "c": 5.817}, "sites": [["Ag", "2a", 0, 0, 0], ["La", "6c", 0.121, 0.3596, 0.0363], ["Si", "2b", "1/3", "2/3", 0.6251], ["S", "2b", "1/3", "2/3", 0.2638], ["S", "6c", 0.0868, 0.2637, 0.5243], ["S", "6c", 0.1194, 0.5935, 0.7659]], "relaxed_in": "r²SCAN", "starting_structure": "a measured one from the Crystallography Open Database"}, "values": {"spontaneous_polarisation_μC_per_cm2": null, "switching_barrier_upper_bound_meV_per_atom": null, "polar_well_depth_upper_bound_meV_per_atom": null, "ideal_switching_field_upper_bound_MV_per_cm": null}, "ground_state": {"method": "r²SCAN", "program": "dft", "energy_above_hull_meV_per_atom": 0, "magnetic_order": "none"}, "notes_on_the_results": {"notes": ["This run failed a check, so its figures are only in these notes, as calculated, and aren't given as values. The route that was found is so long and so high that it says little of the crystal's own polarisation.", "The polarisation came out as 41.2 μC/cm², along −c. The polarisation is the change from the reference, a non-polar structure halfway to the reversed crystal, on the one branch that the Berry phase follows over 11 points of a path from there to the crystal, which are interpolated and not relaxed. It is the charge that this route carries, and one that moves other atoms, or turns whole molecules, can give another size or the opposite sign.", "Relaxed with its symmetry held, the reference has space group P6_3/m, and came out 228 meV per atom above the crystal.", "With its own axes and origin, it has a = 11.304 Å and c = 5.11 Å, with Ag at 2b (0, 0, 0), La at 6h (0.3773, 0.1079, 0.25), Si at 2c (1/3, 2/3, 0.25), S at 2d (2/3, 1/3, 0.25), S at 6h (0.0204, 0.7849, 0.25) and S at 6h (0.1209, 0.5539, 0.25).", "From the reference to the crystal, the crystal's sites move along the polarisation by Ag −0.51, La +0.73, Si +0.21, S1 −0.59, S2 +0.80 and S3 −0.60 Å, measured from the mean of the S atoms. The largest shift in any direction is 1.00 Å, of S.", "Barrier to reversal: 228 meV per atom, since the reference is the top of the path. Another route could be easier.", "Ideal switching field: 97.3 MV/cm, from the path's steepest slope of the energy against the polarisation, with the whole crystal turning over at once. Real crystals switch at far lower fields, by moving the walls between domains, if they don't break down first.", "The path has a gap at every point that was calculated, and the reference's is 1.68 eV.", "Another reference, in space group P6_3/mmc, lies 309 meV per atom above the crystal. Its unrelaxed path's barrier is 309 meV per atom. It gives the same polarisation.", "The search found only far references, which take a large shear, or a shift of over 1.2 Å for some atom or 0.56 Å as a root mean square. A real crystal may well not switch by so long a route."]}, "run_times": {"this_property": ["The learned potential PET-OMat, screening of polarisation-switching paths (24 atoms, 4 paths): 24 s on 4 vCPUs (AMD EPYC).", "r²SCAN relaxation, 5 runs (24 atoms): from 8 s (20 k-points, 2 steps) to 22 s (36 k-points, 10 steps) on 16 vCPUs (AMD EPYC), summing to 74 s.", "r²SCAN single point (24 atoms, 128 k-points): 14 s on 16 vCPUs (AMD EPYC).", "r²SCAN single point with band energies, 4 runs (24 atoms): from 12 s (20 k-points, bands at 32 k-points) to 23 s (54 k-points, bands at 50 k-points) on 16 vCPUs (AMD EPYC), summing to 60 s.", "r²SCAN single point with Berry-phase polarisation, 21 runs (24 atoms, 54 k-points): 16 to 34 s each on 4 vCPUs (AMD EPYC), summing to 8.6 min.", "Together these used 75 vCPU-minutes."]}}